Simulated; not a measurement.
{"material": "amorphous Hf₄₄Ba₂₇Si₂₀Al₉ oxide", "family": "optical oxide films and glasses", "design": {"base": "Hf", "second": "Al", "second_percent": 9, "third": "Ba", "third_percent": 27, "fourth": "Si", "fourth_percent": 20}, "nominal_atomic_percent": {"Al": 3.35, "Ba": 10.06, "Hf": 16.39, "O": 62.76, "Si": 7.45}, "method": "One cell of this glass, which learned potentials quenched from the melt and DFT then relaxed. One cell's values scatter about the glass's. Springs kept the hot anions from pairing. So fast a quench leaves more disorder than a real glass has, and the composition may really crystallise or unmix. VASP then calculated the cells in r²SCAN+rVV10 at one k-point, without spin. A learned potential proposes how the ions follow a strain or a field, and directions in which it slides are pinned. That can leave one cell's modulus a fifth too high. The moduli are Voigt's averages, an upper bound. Neighbours are counted within 1.32 times the cation's usual distance to its three nearest anions, and their means are over the cations. The mean bond length averages each kind of bond's median. The formation energy is from the elements' crystals and molecules, with no correction. The electrons' responses are plain r²SCAN's. The spectrum is of independent electrons on a finer mesh, with the empty bands raised by HSE06's shift. Tauc's line is fitted where α is 30,000 to 200,000 per cm, and no gap is given where it ends well below the cells' lowest transitions. The index is at 633 nm, from ε∞ in a finite field, with that spectrum's dispersion.", "check_against_measurements": {"summary": "Against measurements on dense films and bulk glasses of oxides and oxynitrides, this method's mean error, and its root-mean-square error in a change, were: density 1% low and 5% (45 cases); Young's modulus 18% low and 21% (29 cases); index 1% high and 3% (34 cases); dielectric constant κ 3% low and 37% (76 cases); Tauc gap 13% low and 23% (31 cases, and 1 with no value). Over amorphous materials of all sorts, they were 1% high and 2% for 50 bond lengths, and 1% high and 13% for 53 coordination numbers. No formation energy or thermal conductivity was compared.", "properties": {"density": {"bar": "met", "least_change_taken_as_resolved": "12%"}, "Young's modulus": {"bar": "missed, with an error in a change of 21% (23% among films), against a bar of 11% and 64% for predicting no change", "least_change_taken_as_resolved": "26%"}, "refractive index": {"bar": "missed, with an error in a change of 4.1% among films, against a bar of 3.5% and 19% for predicting no change", "least_change_taken_as_resolved": "7%"}, "dielectric constant κ": {"bar": "missed, with an error in a change of 37% (45% among films), against a bar of 15% and 90% for predicting no change", "least_change_taken_as_resolved": "57%"}, "Tauc gap": {"bar": "missed, with an error in a change of 23%, against a bar of 9% and 39% for predicting no change", "least_change_taken_as_resolved": "26%"}, "mean bond length": {"bar": "missed, with an error in a change of 2.7% among films, against a bar of 2% and 22% for predicting no change", "least_change_taken_as_resolved": "4%"}, "mean coordination number": {"bar": "missed, with an error in a change of 13% (15% among films), against a bar of 10% and 69% for predicting no change", "least_change_taken_as_resolved": "17%"}}}, "atoms_in_the_cell": {"Al": 4, "Ba": 10, "Hf": 16, "O": 62, "Si": 7}, "density_g_per_cm3": 6.429, "youngs_modulus_gpa": 96.148, "mean_coordination": 5.973, "mean_bond_length_angstrom": 2.258, "formation_energy_ev_per_atom": -3.466, "bulk_modulus_gpa": 79.41, "shear_modulus_gpa": 37.031, "failures": [], "structure_from_the_learned_potential": {"cubic_cell_side_angstrom": 11.286, "positions_angstrom": {"Al": [[3.56, 3.706, 1.963], [4.34, 4.324, 7.937], [5.874, 1.648, 9.217], [0.653, 3.466, 6.226]], "Ba": [[0.277, 5.041, 3.08], [10.149, 6.491, 7.036], [8.42, 9.511, 9.523], [10.575, 8.077, 0.41], [10.341, 1.066, 2.664], [5.868, 7.415, 7.421], [6.339, 0.492, 4.557], [6.032, 7.137, 0.629], [10.225, 0.711, 6.67], [1.37, 9.404, 4.212]], "Hf": [[5.406, 4.548, 4.908], [2.839, 8.855, 0.439], [7.372, 3.974, 1.906], [2.112, 6.063, 9.828], [8.607, 1.473, 10.647], [2.877, 2.882, 10.096], [1.298, 8.955, 8.178], [8.879, 3.337, 4.696], [5.369, 1.388, 0.932], [2.429, 6.663, 6.101], [2.952, 0.913, 7.545], [0.718, 0.341, 9.894], [11.034, 3.94, 9.569], [3.001, 1.827, 4.414], [4.738, 10.354, 9.584], [2.422, 0.478, 1.609]], "O": [[7.456, 4.974, 0.107], [2.577, 3.448, 3.402], [6.496, 11.184, 1.892], [4.163, 5.384, 6.518], [4.628, 5.741, 3.581], [10.904, 3.102, 4.83], [4.149, 1.066, 2.797], [8.167, 3.453, 6.595], [3.075, 2.397, 0.826], [1.552, 0.733, 3.417], [1.213, 5.104, 5.958], [0.921, 7.968, 6.378], [6.922, 3.609, 3.96], [1.69, 7.264, 0.055], [7.871, 6.965, 9.695], [4.937, 2.489, 10.408], [10.85, 3.455, 7.603], [8.697, 1.387, 4.709], [1.481, 4.294, 10.704], [0.491, 5.707, 8.813], [2.873, 0.744, 9.59], [3.035, 5.356, 1.633], [7.73, 8.953, 0.746], [2.615, 7.24, 8.194], [6.839, 5.985, 5.383], [10.768, 8.588, 8.694], [10.473, 8.193, 2.961], [3.401, 2.87, 8.047], [3.548, 9.943, 7.821], [8.329, 7.934, 4.534], [6.338, 0.354, 10.384], [7.539, 2.216, 8.885], [5.304, 3.399, 1.829], [7.318, 2.214, 0.798], [1.561, 9.705, 10.176], [3.747, 4.907, 9.497], [5.007, 0.75, 8.03], [9.177, 3.488, 2.614], [6.087, 4.187, 8.013], [7.508, 5.999, 2.719], [8.919, 11.214, 0.668], [9.876, 2.847, 10.86], [3.803, 7.819, 1.989], [1.788, 2.05, 6.139], [1.767, 9.864, 1.762], [4.633, 2.729, 5.277], [3.984, 10.921, 0.435], [0.756, 0.791, 0.527], [2.237, 6.727, 3.913], [9.308, 5.496, 4.638], [9.986, 0.409, 9.439], [3.525, 8.421, 5.696], [10.164, 9.896, 5.007], [8.543, 10.099, 3.01], [8.631, 4.595, 8.928], [3.461, 11.214, 5.646], [5.715, 9.755, 6.014], [1.134, 10.997, 7.77], [6.192, 9.437, 8.768], [9.995, 5.64, 10.821], [0.999, 2.272, 9.356], [4.3, 8.545, 10.413]], "Si": [[8.476, 5.594, 10.289], [3.394, 6.462, 2.787], [9.425, 8.997, 3.897], [7.974, 6.353, 4.239], [7.609, 3.658, 8.052], [7.822, 10.332, 1.549], [4.155, 9.813, 6.251]]}}, "structure_relaxed_by_dft": {"cubic_cell_side_angstrom": 11.259, "positions_angstrom": {"Al": [[3.551, 3.713, 1.957], [4.331, 4.316, 7.924], [5.858, 1.645, 9.189], [0.64, 3.455, 6.202]], "Ba": [[0.264, 5.047, 3.082], [10.113, 6.488, 7.033], [8.406, 9.475, 9.489], [10.573, 8.098, 0.421], [10.316, 1.057, 2.65], [5.842, 7.385, 7.467], [6.32, 0.483, 4.539], [6.0, 7.102, 0.642], [10.179, 0.707, 6.656], [1.384, 9.392, 4.205]], "Hf": [[5.392, 4.538, 4.907], [2.837, 8.851, 0.442], [7.356, 3.967, 1.896], [2.105, 6.045, 9.816], [8.575, 1.464, 10.619], [2.875, 2.875, 10.078], [1.306, 8.941, 8.151], [8.858, 3.321, 4.669], [5.362, 1.385, 0.938], [2.418, 6.644, 6.09], [2.94, 0.919, 7.523], [0.709, 0.343, 9.863], [11.004, 3.926, 9.536], [3.005, 1.828, 4.41], [4.719, 10.34, 9.569], [2.412, 0.481, 1.608]], "O": [[7.438, 4.959, 0.092], [2.59, 3.461, 3.409], [6.474, 11.131, 1.88], [4.138, 5.369, 6.504], [4.634, 5.746, 3.573], [10.883, 3.077, 4.804], [4.142, 1.07, 2.787], [8.141, 3.415, 6.567], [3.06, 2.398, 0.832], [1.552, 0.744, 3.413], [1.184, 5.097, 5.939], [0.913, 7.953, 6.366], [6.906, 3.607, 3.942], [1.684, 7.258, 0.062], [7.803, 6.931, 9.615], [4.93, 2.48, 10.387], [10.81, 3.426, 7.575], [8.675, 1.368, 4.677], [1.472, 4.283, 10.685], [0.502, 5.678, 8.771], [2.873, 0.741, 9.57], [3.037, 5.364, 1.62], [7.71, 8.899, 0.732], [2.614, 7.227, 8.179], [6.815, 5.97, 5.388], [10.751, 8.562, 8.695], [10.474, 8.148, 2.981], [3.397, 2.867, 8.031], [3.537, 9.914, 7.802], [8.321, 7.917, 4.552], [6.326, 0.363, 10.364], [7.521, 2.212, 8.873], [5.291, 3.403, 1.818], [7.312, 2.192, 0.825], [1.565, 9.69, 10.148], [3.747, 4.898, 9.485], [4.994, 0.747, 8.004], [9.163, 3.477, 2.598], [6.077, 4.186, 7.986], [7.493, 5.992, 2.717], [8.897, 11.165, 0.653], [9.84, 2.847, 10.834], [3.785, 7.833, 2.005], [1.79, 2.056, 6.12], [1.72, 9.849, 1.742], [4.637, 2.71, 5.288], [3.966, 10.884, 0.436], [0.755, 0.813, 0.519], [2.229, 6.712, 3.911], [9.281, 5.469, 4.645], [9.953, 0.403, 9.416], [3.519, 8.395, 5.679], [10.155, 9.886, 5.0], [8.539, 10.051, 2.99], [8.625, 4.579, 8.891], [3.459, 11.187, 5.626], [5.721, 9.725, 6.001], [1.132, 10.98, 7.749], [6.179, 9.432, 8.746], [9.966, 5.66, 10.771], [1.005, 2.264, 9.318], [4.292, 8.512, 10.381]], "Si": [[8.446, 5.587, 10.241], [3.391, 6.461, 2.789], [9.418, 8.969, 3.9], [7.953, 6.341, 4.242], [7.596, 3.642, 8.024], [7.805, 10.282, 1.536], [4.159, 9.785, 6.233]]}}, "run_times": ["melt and quench on the learned potential PET-MAD-S 1.6, 5 runs (97 to 100 atoms): 4,236 to 5,547 s each on 4 vCPUs (AMD EPYC, Intel Xeon).", "r²SCAN+rVV10 relaxation in VASP, 6 runs (97 to 100 atoms): 329 to 748 s each on 16 vCPUs (AMD EPYC, Intel Xeon).", "r²SCAN response to a field in VASP, 4 runs (99 to 100 atoms): 935 to 3,220 s each on 16 vCPUs (AMD EPYC, Intel Xeon).", "r²SCAN+rVV10 force constants in VASP, 4 runs (99 to 100 atoms): 502 to 773 s each on 16 vCPUs (AMD EPYC, Intel Xeon).", "r²SCAN+rVV10 elastic constants in VASP, 4 runs (97 to 99 atoms): 847 to 1,792 s each on 16 vCPUs (AMD EPYC).", "HSE06 levels in VASP, 4 runs (99 to 100 atoms): 249 to 337 s each on 16 vCPUs (AMD EPYC).", "r²SCAN optical spectrum in VASP, 4 runs (99 to 100 atoms): 552 to 1,020 s each on 16 vCPUs (AMD EPYC, Intel Xeon).", "r²SCAN+rVV10 elastic constants in VASP, with no result, 2 runs: 1,011 to 1,060 s each on 16 vCPUs (AMD EPYC).", "melt and quench on the learned potential PET-MAD-S 1.6 (with VASP's single points, to correct its pressure) (99 atoms): 5,863 s on 4 vCPUs (AMD EPYC)."]}